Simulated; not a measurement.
{"material": "amorphous SiO₂/largely crystalline HfO₂ with an oxide layer of 75% W and 25% Ge", "family": "dipole layers between amorphous silica and largely crystalline hafnia", "design": {"dopant": "W", "codopant": "Ge", "share": 25}, "added_cations_1e14_per_cm2": {"Ge": 1.81, "W": 5.44}, "method": "Learned potentials made this structure. NEP89 quenched the two films, and PET-MAD relaxed them, and then, with every mass set to 25 u, melted the middle of the stack at 5000 K, held it at 3200 K for 4.5 ps, cooled it to 1400 K in 9 ps and then to 100 K, and relaxed it. r²SCAN at 500 eV (PAW, Γ point, dipole correction) then relaxed it for up to 12 steps, towards 0.12 eV/Å. Atoms tagged 0 stayed where the potentials put them, and those tagged 2 moved as one body. The undoped stacks' and crystalline oxides' values were calculated beforehand in the DFT code, with the same PAW files. A threshold shift is the vacuum step of a blank, which is the same stack with a layer of HfO₂, less this stack's.", "check_against_measurements": "This method missed its check: for six elements, differences between mean shifts were 0.32 V off, where 0.25 was allowed and predicting no change gives 0.44. That supports a large change's direction, and not its size. The other quantities are unchecked. No measured shift was compared for Ge. No measured shift was compared for W.", "limits": "There is no silicon channel, gate metal or fixed charge, and the layer was put at the interface by hand. The potentials have no explicit long-range electrostatics. PET-MAD's energies favour large dipoles more than r²SCAN's do, so it probably exaggerates differences between layers. The slab's free faces can set its gap. The melt's height is fixed by an assumed volume for each oxide, which the added thickness mostly repeats.", "note": "This is one small glass. Its step scatters from glass to glass by 0.6 to 1.2 V, depending on the layer, so only the mean of many is a prediction. A state's shares are as the DFT code divides it among the atoms, and another division would give other shares.", "zero_of_the_shifts": "The blank only adds HfO₂ to HfO₂, which should shift nothing, yet its vacuum step lies 0.26 ± 0.05 V from that of the stack with no layer, for an unknown cause. So the zero of these shifts is unsure by about that much, and those from the blank were mostly more negative than the measured ones.", "threshold_shift_of_all_cells_V": {"mean": -0.291, "standard_error": 0.09, "cells": 120, "mean_from_the_stack_with_no_layer": -0.028}, "r2SCAN": {"vacuum_step_hafnia_less_silica_eV": -1.645, "slab_gap_eV": 3.009, "highest_filled_state_shares": {"O": 0.95, "Si": 0.0, "Hf": 0.05, "W": 0.0, "Ge": 0.0}, "lowest_empty_state_shares": {"O": 0.38, "Si": 0.0, "Hf": 0.03, "W": 0.58, "Ge": 0.01}, "threshold_shift_V": 0.096, "largest_force_left_eV_per_angstrom": 0.067, "dopants": {"Ge": {"effective_coordination_number": 3.97, "oxygen_bond_angstrom": 1.75, "share_of_its_oxygens_on_Si": 0.25, "share_of_its_oxygens_on_Hf": 0.5}, "W": {"effective_coordination_number": 4.66, "oxygen_bond_angstrom": 1.841, "share_of_its_oxygens_on_Si": 0.07, "share_of_its_oxygens_on_Hf": 0.59}}, "Si_O_Si_bridges": 45, "oxygens_on_one_Si": 6, "O_O_bonds": 0}, "structure_from_the_learned_potentials": {"cell_angstrom": [10.5, 10.5, 31.0], "elements": "O O Si O O O O O O O Si O O O Si Si O O Si Si O O Si Si O O Si O Si Si O Si Si Si Si Si O Si Si O Si O Si O O O O O Si O O O O O O Si O O O O O O O Si O O Si O O O O O Hf O O Hf O O O O O Hf Hf Hf O Hf O O O O Hf O O O Hf O O Hf Hf O O O O O O O Hf O O O Hf Hf Hf O O O O O O O O Hf O O O Hf Hf Hf O Hf O Hf O O Hf O O O O Hf Hf Hf O O O O W O O O O O O O O O Ge Ge O O O W O O O O O O O W O W W W", "tags": "010111010010110100001001011111000111000000000101000011110111110111111000211212212211112222212211112211211212211121122121221121121222211211221221111111111111111111111111111111", "positions_angstrom": [[8.918, 8.432, 8.677], [1.674, 9.0, 12.477], [9.775, 1.052, 7.443], [7.872, 10.117, 10.362], [10.022, 8.822, 11.082], [6.788, 8.923, 12.889], [4.837, 8.443, 8.275], [1.87, 5.992, 14.574], [6.283, 1.078, 8.891], [0.777, 1.049, 6.856], [7.39, 7.468, 12.511], [5.702, 6.305, 5.846], [0.762, 0.586, 11.36], [5.011, 6.641, 10.284], [7.134, 6.383, 6.719], [0.303, 9.766, 12.128], [3.78, 4.45, 5.592], [2.109, 9.531, 5.731], [1.842, 8.138, 6.572], [5.511, 2.351, 8.245], [8.678, 7.254, 13.472], [2.535, 3.349, 7.545], [4.111, 5.93, 6.242], [7.899, 3.815, 10.685], [6.579, 3.515, 8.022], [9.862, 10.286, 13.349], [0.507, 1.545, 10.134], [3.991, 4.957, 11.987], [8.85, 7.258, 15.088], [8.661, 8.722, 10.228], [4.159, 5.885, 7.866], [8.142, 3.76, 7.744], [2.794, 3.078, 9.114], [5.455, 9.796, 12.65], [2.486, 5.268, 11.374], [10.358, 3.747, 12.105], [8.94, 2.442, 7.144], [2.239, 0.499, 6.429], [9.228, 8.556, 7.086], [8.087, 7.658, 6.317], [5.133, 6.892, 8.709], [8.111, 5.044, 6.719], [3.501, 2.99, 6.281], [4.367, 2.756, 9.314], [4.866, 2.257, 6.771], [0.033, 2.939, 10.726], [2.849, 6.98, 5.923], [6.432, 4.488, 10.826], [3.508, 9.333, 8.604], [3.264, 0.193, 7.71], [6.653, 6.576, 8.261], [2.259, 8.384, 8.141], [7.83, 7.523, 10.941], [1.157, 4.742, 12.215], [2.296, 0.292, 14.9], [2.894, 8.459, 11.548], [0.204, 7.961, 6.629], [2.42, 4.412, 9.977], [7.607, 2.205, 10.878], [6.23, 6.338, 12.631], [4.236, 8.754, 12.429], [5.67, 0.374, 11.441], [8.663, 4.085, 9.255], [6.848, 0.84, 10.412], [3.222, 9.375, 10.208], [8.881, 4.418, 11.851], [5.41, 5.57, 11.459], [1.951, 1.783, 9.494], [10.187, 2.729, 13.37], [9.102, 10.183, 6.834], [2.8, 1.732, 5.498], [9.939, 0.973, 9.063], [10.37, 7.931, 25.075], [0.984, 7.028, 17.367], [1.446, 2.563, 21.376], [6.87, 2.683, 25.077], [9.769, 0.156, 21.373], [1.623, 3.976, 25.449], [3.37, 1.208, 23.688], [5.45, 5.055, 21.252], [10.368, 9.182, 23.491], [3.37, 2.682, 25.075], [6.855, 6.849, 17.617], [0.187, 8.87, 21.472], [4.584, 0.458, 16.498], [8.885, 6.455, 20.076], [8.62, 1.537, 25.502], [3.37, 6.459, 23.69], [6.871, 6.458, 23.689], [8.618, 9.226, 25.449], [8.62, 5.346, 23.977], [7.308, 0.016, 20.908], [10.371, 6.46, 23.686], [1.619, 1.535, 25.5], [10.255, 8.625, 17.63], [0.955, 10.34, 17.45], [10.474, 5.072, 19.79], [10.41, 3.741, 21.366], [3.37, 7.932, 25.077], [5.12, 1.536, 25.501], [9.102, 9.991, 18.818], [7.033, 7.216, 19.789], [10.37, 1.209, 23.689], [8.68, 2.501, 21.273], [5.29, 0.166, 14.028], [5.121, 6.786, 25.501], [5.558, 0.842, 20.0], [6.869, 9.181, 23.493], [10.369, 3.933, 23.495], [4.751, 0.062, 21.911], [6.69, 8.548, 21.234], [0.33, 2.142, 17.272], [6.871, 7.931, 25.076], [1.877, 7.768, 21.633], [5.261, 9.32, 19.857], [5.116, 3.977, 25.45], [8.617, 3.978, 25.451], [3.058, 7.667, 19.418], [6.87, 1.209, 23.69], [0.147, 7.746, 19.749], [8.622, 6.785, 25.502], [5.12, 0.096, 23.976], [7.676, 4.489, 19.471], [7.156, 10.023, 16.312], [3.37, 3.932, 23.492], [3.15, 1.688, 21.531], [6.968, 3.692, 21.35], [1.619, 0.096, 23.974], [5.38, 2.372, 21.38], [5.12, 5.346, 23.977], [5.119, 9.226, 25.45], [8.619, 0.097, 23.976], [6.87, 3.931, 23.494], [10.036, 1.335, 15.727], [3.631, 8.897, 21.281], [1.618, 9.226, 25.448], [5.325, 8.074, 17.122], [7.677, 1.343, 14.322], [3.37, 9.18, 23.492], [10.37, 2.682, 25.077], [1.66, 6.204, 20.244], [1.619, 5.346, 23.977], [1.619, 6.786, 25.502], [5.032, 7.747, 21.947], [8.601, 5.126, 21.816], [5.062, 6.13, 18.568], [8.864, 0.864, 19.962], [2.98, 4.801, 19.721], [1.935, 10.393, 21.806], [3.138, 6.023, 16.791], [9.808, 5.939, 15.454], [9.675, 8.492, 15.765], [2.926, 8.846, 16.909], [8.895, 3.187, 17.402], [10.186, 1.92, 19.222], [2.343, 1.922, 17.154], [4.697, 4.797, 19.665], [9.452, 1.308, 14.112], [5.424, 3.365, 18.898], [6.455, 2.273, 16.571], [7.404, 7.152, 15.736], [1.048, 5.712, 16.036], [2.478, 6.903, 11.221], [1.332, 5.221, 21.918], [8.804, 7.977, 21.508], [3.574, 1.045, 19.758], [0.941, 4.001, 16.581], [8.815, 7.105, 18.081], [6.785, 4.915, 16.967], [7.211, 3.458, 17.879], [7.308, 1.698, 19.098], [6.305, 0.74, 15.509], [3.742, 7.411, 17.692], [2.728, 0.246, 16.535]]}, "structure_after_r2SCAN": {"cell_angstrom": [10.5, 10.5, 31.0], "elements": "O O Si O O O O O O O Si O O O Si Si O O Si Si O O Si Si O O Si O Si Si O Si Si Si Si Si O Si Si O Si O Si O O O O O Si O O O O O O Si O O O O O O O Si O O Si O O O O O Hf O O Hf O O O O O Hf Hf Hf O Hf O O O O Hf O O O Hf O O Hf Hf O O O O O O O Hf O O O Hf Hf Hf O O O O O O O O Hf O O O Hf Hf Hf O Hf O Hf O O Hf O O O O Hf Hf Hf O O O O W O O O O O O O O O Ge Ge O O O W O O O O O O O W O W W W", "tags": "010111010010110100001001011111000111000000000101000011110111110111111000211212212211112222212211112211211212211121122121221121121222211211221221111111111111111111111111111111", "positions_angstrom": [[8.918, 8.432, 8.677], [1.71, 8.993, 12.468], [9.775, 1.052, 7.443], [7.902, 10.128, 10.363], [10.056, 8.809, 11.048], [6.836, 8.895, 12.904], [4.837, 8.443, 8.275], [2.187, 5.72, 14.457], [6.283, 1.078, 8.891], [0.777, 1.049, 6.856], [7.442, 7.451, 12.489], [5.702, 6.305, 5.846], [0.782, 0.578, 11.344], [5.03, 6.649, 10.288], [7.134, 6.383, 6.719], [0.341, 9.745, 12.095], [3.78, 4.45, 5.592], [2.109, 9.531, 5.731], [1.842, 8.138, 6.572], [5.511, 2.351, 8.245], [8.793, 7.251, 13.363], [2.535, 3.349, 7.545], [4.111, 5.93, 6.242], [7.908, 3.808, 10.685], [6.579, 3.515, 8.022], [9.913, 10.254, 13.323], [0.514, 1.542, 10.125], [4.016, 4.959, 11.98], [9.076, 7.197, 14.961], [8.678, 8.727, 10.221], [4.159, 5.885, 7.866], [8.142, 3.76, 7.744], [2.794, 3.078, 9.114], [5.508, 9.776, 12.662], [2.51, 5.273, 11.368], [10.375, 3.755, 12.086], [8.94, 2.442, 7.144], [2.239, 0.499, 6.429], [9.228, 8.556, 7.086], [8.087, 7.658, 6.317], [5.133, 6.892, 8.709], [8.111, 5.044, 6.719], [3.501, 2.99, 6.281], [4.367, 2.756, 9.314], [4.866, 2.257, 6.771], [0.034, 2.936, 10.714], [2.849, 6.98, 5.923], [6.442, 4.482, 10.815], [3.508, 9.333, 8.604], [3.264, 0.193, 7.71], [6.653, 6.576, 8.261], [2.259, 8.384, 8.141], [7.834, 7.529, 10.913], [1.162, 4.76, 12.179], [2.611, 0.193, 14.978], [2.935, 8.459, 11.546], [0.204, 7.961, 6.629], [2.439, 4.418, 9.972], [7.617, 2.201, 10.881], [6.278, 6.325, 12.624], [4.274, 8.753, 12.436], [5.705, 0.36, 11.459], [8.663, 4.085, 9.255], [6.863, 0.839, 10.409], [3.235, 9.376, 10.208], [8.89, 4.409, 11.852], [5.437, 5.571, 11.454], [1.958, 1.781, 9.489], [10.253, 2.733, 13.352], [9.102, 10.183, 6.834], [2.8, 1.732, 5.498], [9.939, 0.973, 9.063], [10.624, 7.646, 24.943], [1.162, 6.945, 17.158], [1.721, 2.324, 21.293], [7.124, 2.398, 24.945], [9.975, -0.094, 21.297], [1.877, 3.691, 25.317], [3.624, 0.923, 23.556], [5.705, 4.828, 21.195], [10.622, 8.898, 23.359], [3.624, 2.397, 24.943], [7.084, 6.77, 17.507], [0.452, 8.644, 21.347], [4.844, 0.357, 16.632], [9.149, 6.242, 19.962], [8.874, 1.252, 25.37], [3.624, 6.174, 23.558], [7.125, 6.173, 23.557], [8.872, 8.941, 25.317], [8.874, 5.061, 23.844], [7.527, -0.25, 20.78], [10.625, 6.175, 23.554], [1.873, 1.25, 25.368], [10.485, 8.528, 17.511], [1.156, 10.324, 17.441], [10.724, 4.852, 19.647], [10.647, 3.47, 21.205], [3.624, 7.647, 24.944], [5.374, 1.251, 25.369], [9.35, 9.912, 18.703], [7.274, 6.928, 19.712], [10.623, 0.924, 23.557], [8.882, 2.229, 21.289], [5.379, 0.131, 14.06], [5.375, 6.501, 25.369], [5.778, 0.537, 19.853], [7.123, 8.896, 23.361], [10.623, 3.648, 23.363], [4.996, -0.216, 21.764], [6.929, 8.268, 21.14], [0.523, 2.013, 17.262], [7.125, 7.646, 24.944], [2.099, 7.49, 21.574], [5.504, 9.019, 19.722], [5.37, 3.692, 25.318], [8.87, 3.693, 25.319], [3.288, 7.442, 19.373], [7.124, 0.924, 23.557], [0.415, 7.541, 19.624], [8.876, 6.5, 25.37], [5.374, -0.19, 23.844], [7.964, 4.256, 19.421], [7.368, 9.925, 16.259], [3.624, 3.647, 23.359], [3.415, 1.437, 21.398], [7.19, 3.423, 21.233], [1.873, -0.189, 23.842], [5.573, 2.114, 21.213], [5.374, 5.061, 23.845], [5.373, 8.941, 25.318], [8.872, -0.188, 23.844], [7.124, 3.646, 23.361], [10.272, 1.261, 15.661], [3.853, 8.609, 21.182], [1.872, 8.942, 25.315], [5.516, 7.918, 16.936], [7.814, 1.296, 14.313], [3.624, 8.896, 23.36], [10.624, 2.397, 24.945], [1.889, 5.967, 20.152], [1.873, 5.061, 23.845], [1.873, 6.501, 25.369], [5.272, 7.475, 21.837], [8.87, 4.871, 21.692], [5.288, 6.025, 18.478], [9.063, 0.694, 19.932], [3.245, 4.608, 19.639], [2.174, 10.112, 21.668], [3.321, 5.936, 16.713], [10.09, 5.901, 15.221], [9.868, 8.441, 15.662], [3.116, 8.794, 17.043], [9.098, 2.976, 17.332], [10.389, 1.84, 19.264], [2.554, 1.897, 17.154], [4.953, 4.69, 19.594], [9.585, 1.287, 14.093], [5.67, 3.292, 18.793], [6.609, 2.197, 16.517], [7.648, 7.03, 15.641], [1.289, 5.574, 15.898], [2.513, 6.908, 11.216], [1.549, 4.94, 21.784], [9.06, 7.726, 21.396], [3.798, 0.754, 19.612], [1.086, 3.902, 16.526], [9.027, 7.076, 17.997], [7.122, 4.831, 16.934], [7.427, 3.328, 17.818], [7.506, 1.542, 19.064], [6.481, 0.646, 15.493], [3.968, 7.297, 17.625], [2.978, 0.209, 16.627]]}, "run_times": ["melt and quench of 2 cells with the learned potential PET-MAD, 64 runs (174 atoms): 2,269 to 6,109 s each on 4 vCPUs (AMD EPYC, Intel Xeon).", "r²SCAN relaxation, 127 runs (174 atoms): 127 to 1,361 s each on 16 vCPUs (AMD EPYC, Intel Xeon).", "HSE06 single point, 4 runs (174 atoms): 421 to 807 s each on 16 vCPUs (AMD EPYC, Intel Xeon)."]}